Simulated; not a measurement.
{"formula": "CdZn4S5", "space_group": "P3m1", "property": "point defect", "of": {"defect": "interstitial S"}, "method": {"name": "HSE06 supercell at one k-point, with the atoms held where r²SCAN left them after a search in PBEsol, and corrected for its size", "program": "VASP 6.6.1, with our DFT code for the band gap and the permittivities, and pydefect 0.10.1 for the correction"}, "notes": ["Charges from +2 to −2 were calculated, in a supercell of 180 atoms whose images lie 11.6 Å apart. There, at one mean-value k-point, away from Γ, VASP relaxed 17 defect structures with PBEsol, and then, with r²SCAN, the best at each charge that the defect held. A relaxation stops, often at its first step in the second functional, once it is predicted to gain under 4 meV more in the first or 8 meV in the second, and that gain is counted. One that runs out of steps may have up to 50 meV left. The size correction (after Kumagai and Oba) uses a static permittivity of 8.5 to 8.8 by axis.", "Only its likeliest places were calculated, so a lower one may have been missed.", "The remaining notes are on the crystal's structure and ground state.", "The gap in r²SCAN is typically 20 to 30% too narrow, by our tests."], "caution": "Some of these results are doubtful; see the notes after them.", "structure": {"cell": {"a": 3.864, "c": 31.972}, "sites": [["Cd", "1a", 0, 0, 0], ["Cd", "1a", 0, 0, 0.2094], ["Zn", "1a", 0, 0, 0.4092], ["Zn", "1a", 0, 0, 0.6029], ["Zn", "1a", 0, 0, 0.7966], ["Zn", "1b", "1/3", "2/3", 0.1027], ["Zn", "1b", "1/3", "2/3", 0.3123], ["Zn", "1b", "1/3", "2/3", 0.506], ["Zn", "1b", "1/3", "2/3", 0.6998], ["Zn", "1b", "1/3", "2/3", 0.8932], ["S", "1a", 0, 0, 0.0791], ["S", "1a", 0, 0, 0.2885], ["S", "1a", 0, 0, 0.4822], ["S", "1a", 0, 0, 0.676], ["S", "1a", 0, 0, 0.8697], ["S", "1b", "1/3", "2/3", 0.1754], ["S", "1b", "1/3", "2/3", 0.3854], ["S", "1b", "1/3", "2/3", 0.5791], ["S", "1b", "1/3", "2/3", 0.7728], ["S", "1b", "1/3", "2/3", 0.9659]], "relaxed_in": "r²SCAN", "starting_structure": "a calculated one from the Materials Project"}, "values": {"stable_charges": null, "transition_levels": null}, "ground_state": {"method": "r²SCAN", "program": "our DFT code", "energy_above_hull_meV_per_atom": 23, "magnetic_order": "none"}, "notes_on_the_results": {"notes": ["VASP then ran HSE06 on five of the defect's structures and on the perfect cell, with the atoms held. Those are the states that were stable in r²SCAN or might become so, and the hybrid hasn't tested any other charge. The valence-band top is the perfect cell's highest level, moved by r²SCAN's step from its k-point to the true top, and the gap of 2.6 eV is HSE06's by our DFT code.", "Its levels in HSE06 aren't settled, since not every run finished soundly.", "Counting from the valence-band top, the study from r²SCAN's energies, in the same gap, has (0/−2) at 2.33 eV.", "These further numbers aren't settled. By HSE06's own states, at +1, 0, −1 and −2, (+1/0) lies 0.19 eV above the valence-band top, and (0/−2) lies 0.09 eV below the conduction-band bottom."], "on_the_method": {"known_error": "This sort of defect wasn't checked systematically, but donors' levels deeper than 0.1 eV were 0.3 eV from measured ones on average, and anion vacancies' 0.5 eV."}}, "run_times": {"this_property": ["Our DFT code, r²SCAN single point (20 atoms, 36 k-points): 11 s on 4 vCPUs (Intel Xeon 6975P-C).", "Our DFT code, HSE06 single point (20 atoms, 36 k-points): 73 s on 16 vCPUs (AMD EPYC).", "Our DFT code, r²SCAN single point with band energies (20 atoms, 64 k-points, bands at 4 k-points): 19 s on 4 vCPUs (AMD EPYC).", "Our DFT code, r²SCAN DFPT Γ-point phonons, permittivity and Born charges with their ground state (20 atoms, 49 k-points, further k-points of its own for the field's response): 2.2 min on 16 vCPUs (AMD EPYC).", "pydefect, finite-size charge corrections, 26 runs: 3 to 10 s each on 4 vCPUs, summing to 1.9 min.", "Its runs, timed or not, include those on the perfect crystal, and the semilocal search for the defect's structures."]}}